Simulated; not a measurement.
{"formula": "Nd(SH)2Cl", "space_group": "P2_1/m", "property": "band gap", "method": {"name": "HSE06, without phonons or spin–orbit coupling", "program": "our DFT code", "known_error": "In our tests on six semiconductors with 4f electrons in the core, HSE06's gap was narrower than the measured one, mostly an edge of absorption, by 0.35 eV on average and by up to 0.6."}, "notes": ["Real 4f levels can lie within the gap, and absorb light below it.", "The remaining notes are on the crystal's structure and ground state.", "Nd is calculated as trivalent, with its 4f electrons held in the core, so their moment and levels are left out. Its PAW file is pslibrary's, regenerated with an added f projector that was set by agreement with VASP."], "structure": {"cell": {"a": 7.712, "b": 4.324, "c": 7.721, "beta": 118.57}, "sites": [["Nd", "2e", 0.1636, 0.25, 0.3356], ["H", "2e", 0.2654, 0.25, 0.8986], ["H", "2e", 0.6038, 0.25, 0.8647], ["S", "2e", 0.1015, 0.25, 0.9179], ["S", "2e", 0.5834, 0.25, 0.6822], ["Cl", "2e", 0.809, 0.25, 0.3928]], "relaxed_in": "r²SCAN", "starting_structure": "a calculated one, made by putting other elements into a structure from the Materials Project or the Crystallography Open Database and relaxing it with the learned potential PET-OMat"}, "values": {"band_gap_eV": 3.59, "gap_type": "direct", "valence_top_at": "Γ", "conduction_bottom_at": "Γ", "least_direct_gap_eV": 3.59}, "ground_state": {"method": "r²SCAN", "program": "our DFT code", "energy_above_hull_meV_per_atom": 0, "band_gap_eV": 2.96, "magnetic_order_without_4f_moments": "none"}, "run_times": {"this_property": ["Our DFT code, HSE06 single point with band energies (12 atoms, 48 k-points, bands at 2 k-points): 82 s on 16 vCPUs (Intel Xeon)."]}}